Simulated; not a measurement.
{"formula": "Ba2MgPd2Al", "space_group": "Ibam", "property": "optical response and colour of a metal", "method": {"name": "r²SCAN+rVV10", "program": "dft", "known_error": "In our tests on 21 metals, its reflectance near 633 nm missed the measured one by 4 percentage points in the median, but by 19 to 28 in copper, TiN and AuAl₂, and in an earlier test by 38 in VN."}, "notes": ["The spectrum is that of independent particles, without local fields or spin–orbit coupling. The free electrons' damping isn't calculated, but taken as 0.1 eV. The transitions between bands are smeared by 0.1 eV, and their lifetimes, which would smooth peaks and dips, are left out.", "A reflectance is a flat surface's at normal incidence, and the colour is that of its mirror reflection in daylight. They and ε are means over polarisations. The film is free-standing and has that mean ε, and the sunlight is AM1.5G. The sphere is far smaller than the wavelength, and a value for a range is a mean over photon energy.", "Local fields would change ε most for light polarised perpendicular to its layers.", "The lowest plasmon is taken as the first energy at which ε₁ rises through zero with an ε₂ under 2, or under 5 if that zero is sharp. The strongest peak of energy loss can lie far higher."], "structure": {"cell": {"a": 6.104, "b": 17.418, "c": 6.22}, "sites": [["Ba", "8j", 0.2509, 0.1638, 0], ["Mg", "4a", 0, 0, 0.25], ["Pd", "8j", 0.2279, 0.4157, 0], ["Al", "4b", 0.5, 0, 0.25]], "relaxed_in": "r²SCAN+rVV10", "starting_structure": "a calculated one from the Alexandria database"}, "values": {"unscreened_plasma_energy_of_free_electrons_eV": 3.15, "least_unscreened_plasma_energy_over_polarisations_eV": 1.59, "polarisation_of_plasmon_and_onset": "along c", "lowest_plasmon_eV": 7.34, "interband_onset_eV": null, "reflectance_percent": {"450 nm": 56, "550 nm": 57, "633 nm": 65, "650 nm": 66}, "permittivity_at_633_nm": {"ε1": -8.3, "ε2": 12}, "interband_ε2": {"0.5 eV": 69, "0.75 eV": 34, "1 eV": 27, "1.25 eV": 29, "1.5 eV": 25, "2 eV": 11, "3 eV": 6.1, "5 eV": 3.0}, "plasmonic_quality_−ε1/ε2_at_633_nm": 0.7, "colour_CIELAB": {"L*": 81, "a*": 3, "b*": 3, "C*": 4}, "sunlight_absorbed_by_an_opaque_piece_percent": 36, "daylight_through_a_10_nm_film_percent": 37, "width_of_hyperbolic_range_eV": 0.0, "absorption_of_a_small_sphere_in_water_um2_per_um3": {"400 to 700 nm": 30, "700 to 1350 nm": 4.9}, "mean_interband_ε2_from_800_to_2500_nm": 33}, "ground_state": {"method": "r²SCAN+rVV10", "program": "dft", "energy_above_hull_meV_per_atom": 36, "magnetic_order": "none"}, "notes_on_the_results": {"notes": ["The free electrons' plasma energy is 3.15 eV (3.6 along a, 1.6 along b and 3.8 along c). The plasmon is given for light polarised along c, where the crystal conducts best. With the transitions between bands, the lowest plasmon lies at 7.34 eV, where that polarisation's ε₁ rises through zero and ε₂, with the free electrons' part, is 1.6. By axis, the lowest plasmons are: 7.35 eV along a, 6.97 eV (a zero at 0.61 eV is too damped) along b and 7.34 eV along c.", "For light polarised along c, the ε₂ of the transitions between bands is already over 1 at 0.3 eV, the lowest energy that is looked at, so no onset is given. A clear window, in which it stays under 1 just above the plasmon, is looked for only where the plasmon lies under 5 eV.", "At 633 nm, by axis, ε is −8.3 + 10i along a, −6.7 + 17i along b and −10 + 8.4i along c. Depending on the polarisation, it reflects 64% along a, 60% along b and 70% along c, a contrast of 10 points.", "The absorption of a small sphere of it in water has no strong, clear peak between 0.5 and 5 eV, but rises to 131 μm² per μm³ by 5 eV. The sphere's plasmon needs ε₁ near −3.5 and a small ε₂.", "From 0.61 eV to 1.38 eV, ε₁ is negative for one polarisation and positive for another, and that is the widest of several such stretches. But to count as hyperbolic it has to be larger in size than ε₂ in both, and no such range is 0.05 eV wide. Within that stretch it comes nearest at 1.12 eV, where ε is −14 + 25i along a, 16 + 29i along b and −18 + 25i along c."]}, "run_times": {"this_property": ["r²SCAN+rVV10 single point with independent-particle optics (12 atoms, 200 k-points, 100-point k-mesh for the optics, 202 bands, k·p interpolation between the k-points): 41 s on 16 vCPUs (AMD EPYC)."]}}